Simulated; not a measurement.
{"formula": "Ag2In2GeS6", "space_group": "Cc", "property": "effective masses", "method": {"name": "r²SCAN without spin–orbit coupling or phonons, as the bare bands' conductivity masses, averaged over each edge's carriers at 300 K", "program": "The DFT code and BoltzTraP2 26.3.1", "known_error": "In our tests against HSE06 with spin–orbit coupling, r²SCAN's mean masses were 8% off for the electrons of 12 semiconductors and 13% off for the holes of nine, which were mostly too light."}, "notes": ["A carrier's mass is the harmonic mean over directions.", "The distance to the next band is the least at one k-point, among the states within 0.1 eV of the edge.", "The remaining notes are on the crystal's structure and ground state.", "r²SCAN puts Cu's and Ag's filled d levels too high, so such a compound's gap is typically 0.6 to 1.1 eV too narrow, and can close."], "caution": "The crystal's structure or ground state is in some doubt; see the notes after the results.", "structure": {"cell": {"a": 12.338, "b": 7.255, "c": 12.313, "beta": 109.51}, "sites": [["Ag", "4a", 0, 0.0888, 0], ["Ag", "4a", 0.1991, 0.2845, 0.6499], ["In", "4a", 0.0192, 0.4062, 0.3017], ["In", "4a", 0.3398, 0.0652, 0.9984], ["Ge", "4a", 0.2724, 0.235, 0.2431], ["S", "4a", 0.0085, 0.2613, 0.4812], ["S", "4a", 0.1985, 0.0065, 0.8007], ["S", "4a", 0.2005, 0.2579, 0.0542], ["S", "4a", 0.2207, 0.4841, 0.3175], ["S", "4a", 0.3929, 0.2243, 0.6142], ["S", "4a", 0.4608, 0.2405, 0.2961]], "relaxed_in": "r²SCAN", "starting_structure": "a calculated one from the Materials Project"}, "values": {"electron_mass_mₑ": 0.26, "electron_masses_by_direction_mₑ": {"at 2° from [10−1]": 0.24, "at 2° from [101]": 0.26, "along b": 0.28}, "electron_density_of_states_mass_mₑ": 0.25, "effective_density_of_conduction_states_at_300_K_per_cm3": 3.1e+18, "conduction_bottom_at": "Γ", "distance_to_the_next_conduction_band_eV": 0.72, "hole_mass_mₑ": 1.5, "hole_masses_by_direction_mₑ": {"along b": 1.1, "at 6° from c": 1.3, "at 6° from the normal to the bc plane": 3.3}, "hole_density_of_states_mass_mₑ": 1.4, "effective_density_of_valence_states_at_300_K_per_cm3": 4.4e+19, "valence_top_at": "Γ", "distance_to_the_next_valence_band_eV": 0.06}, "ground_state": {"method": "r²SCAN", "program": "dft", "energy_above_hull_meV_per_atom": 0, "magnetic_order": "none"}, "notes_on_the_results": {"notes": ["The remaining notes are on the crystal's structure and ground state.", "Learned potentials relaxed some other structures of this formula and put them higher, and DFT didn't calculate them, so one may still be lower."]}, "run_times": {"this_property": ["r²SCAN single point with band energies, 6 runs (22 atoms, 24 k-points): from 17 s (bands at 32 k-points) to 84 s (bands at 260 k-points) on 16 vCPUs (AMD EPYC), summing to 6.4 min.", "BoltzTraP2, band interpolation and Boltzmann transport (22 atoms, 7 bands, 593 irreducible k-points): 19 s on 4 vCPUs (AMD EPYC).", "Together these used 1.7 vCPU-hours."]}}